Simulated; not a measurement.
{"formula": "BiAtCl2", "space_group": "C2/m", "property": "refractive index and optical absorption", "method": {"name": "r²SCAN+rVV10 by independent particles, moved to HSE06's gap, without excitons, local fields, phonons or spin–orbit coupling", "program": "dft", "known_error": "In our test on PbTe, whose gap spin–orbit coupling nearly closes, this method falsely made it a solar cell of 28% efficiency."}, "notes": ["Local fields would lower the index and the absorption most for light polarised perpendicular to its layers. In our tests on four layered semiconductors, that index less the one within the layers was 0.2 to 0.6 too high, so a large birefringence may be half the real one, and a small one many times too small or of the wrong sign. If p, d or f levels of Bi and At form a band edge, spin–orbit coupling mixes them, which can shrink the spread between polarisations.", "The onsets share the error of HSE06's gap. In our tests on 56 compounds of Tl, Pb or Bi, HSE06 without spin–orbit coupling missed the measured gap by 0.5 eV on average, and was usually too wide.", "Coordinates of k are in the reciprocal axes of the conventional cell.", "The remaining notes are on the crystal's structure and ground state.", "Nearly all the compounds of At from which the hull is built are copies of like elements' compounds, so a missing competing phase is likelier than usual.", "Spin–orbit coupling, left out unless a result names it, is strong in At. In our r²SCAN tests it raised four astatides' formation energies by 0.2 eV per At atom, lowered KAtF₄'s by as much, and narrowed the astatides' gaps by up to 0.9 eV.", "Without spin–orbit coupling, the gap in r²SCAN+rVV10 of a compound of Pb, Bi or Po can be far wider than the real one, as it is in PbTe and Bi₂Te₃.", "With spin–orbit coupling a gap in r²SCAN+rVV10 is usually too narrow, so it needn't be nearer the real one than the gap without."], "caution": "Some of these results are doubtful; see the notes after them.", "values": {"refractive_index_at_long_wavelengths": 2.37, "electronic_permittivity": 5.61, "refractive_index_at_589_nm": 2.56, "refractive_index_at_589_nm_by_polarisation": {"at 38° from a": 2.22, "along b": 2.7, "at 47° from c": 2.73}, "birefringence_at_long_wavelengths": 0.363, "birefringence_at_589_nm": 0.511, "abbe_number": 8.6, "onset_of_direct_absorption_at_1_per_μm_eV": 3.12, "onset_above_band_gap_eV": 0.19, "onset_of_direct_absorption_at_10_per_μm_eV": 3.46, "direct_absorption_at_589_nm_per_μm": 0, "efficiency_of_an_ideal_solar_cell_0.5_μm_thick_by_direct_absorption_percent": 3.5}, "structure": {"cell": {"a": 6.782, "b": 13.231, "c": 6.483, "beta": 99.52}, "sites": [["Bi", "4g", 0, 0.1639, 0], ["At", "4i", 0.2329, 0, 0.2932], ["Cl", "8j", 0.2097, 0.315, 0.2412]], "relaxed_in": "r²SCAN+rVV10", "starting_structure": "a guess, made by putting other elements into another crystal's structure, with its cell estimated from like compounds, by learned potentials and a fit to DFT's volumes"}, "ground_state": {"method": "r²SCAN+rVV10", "program": "dft", "energy_above_hull_meV_per_atom": 25, "magnetic_order": "none"}, "notes_on_the_results": {"notes": ["Spin–orbit coupling takes much of HSE06's gap, so this spectrum, which lacks it, may be far from the real one.", "Every transition is moved up by 0.39 eV, which makes the least direct gap 3.00 eV, as in HSE06. The band gap in HSE06 is 2.93 eV, and without phonons nothing is absorbed between the two.", "The transition across r²SCAN+rVV10's least direct gap, at the zone-boundary point k = (0, 0, 0.5), is allowed: its Kane energy 2|p|²/m is 1.01 eV, as a mean over polarisations. That is summed over the 2 transitions within about 0.03 eV of the lowest. Another strong transition lies only 0.14 eV higher, and isn't counted.", "Some polarisation reaches 1 per μm at 3.03 eV, and at 3.27 eV all of them do, a spread of 0.24 eV. The first polarisation lies at 26° from c and the last along b, 90° apart.", "Up to 10 eV, the mean ε₂, smoothed by 0.1 eV, has peaks of 10 at 4.2 eV and 2.8 at 9.0 eV.", "Sunlight (AM1.5G) offers 2.3 mA/cm² above the band gap of 2.93 eV, of which a film 500 nm thick on a mirror, with no reflection at its front, absorbs 1.5 by direct transitions. With only the radiative loss of a perfect absorber with that gap, a film's efficiency would be 3.5%.", "Spin–orbit coupling, which is left out, narrows the least direct gap by 1.30 eV, and may move the onsets by as much. The absorption at 589 nm could then be much stronger. The Abbe number would be lower, with the edge so near to blue light. A solar cell's efficiency could be far from this one."]}, "run_times": {"this_property": ["HSE06 single point with band energies (8 atoms, 36 k-points, bands at 6 k-points): 30 s on 16 vCPUs (Intel Xeon).", "r²SCAN+rVV10 single point with independent-particle optics, 2 runs (8 atoms, 64 k-points): 34 s (1 k-point for the optics, 20 empty bands) and 15 min (50 empty bands, k·p interpolation between the k-points) on 4 vCPUs (Intel Xeon).", "Together these used 72 vCPU-minutes."]}}